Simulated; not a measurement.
{"formula": "Ba2FeCl6", "space_group": "P2_1/c", "property": "band gap", "method": {"name": "HSE06, without phonons or spin–orbit coupling", "program": "dft", "known_error": "In our tests on 44 magnetic insulators of 3d metals, HSE06 missed the measured gap, mostly an edge of absorption, by 0.7 eV on average, and was usually too wide."}, "notes": ["Excitations within a partly filled d shell can absorb light far below this gap.", "Coordinates of k are in the reciprocal axes of the conventional cell.", "The remaining notes are on the crystal's structure and ground state.", "r²SCAN+U+rVV10 can choose the wrong magnetic order, or give one to a crystal that really has none."], "structure": {"cell": {"a": 6.549, "b": 7.896, "c": 11.362, "beta": 123.54}, "sites": [["Ba", "4e", 0.2884, 0.1026, 0.7415], ["Fe", "2a", 0, 0, 0], ["Cl", "4e", 0.1641, 0.0176, 0.2498], ["Cl", "4e", 0.2078, 0.7094, 0.0471], ["Cl", "4e", 0.3626, 0.1649, 0.0422]], "relaxed_in": "r²SCAN+U+rVV10 (U = 2.5 eV on Fe)", "starting_structure": "a calculated one from the Alexandria database"}, "values": {"band_gap_eV": 3.96, "gap_type": "indirect, but nearly direct", "valence_top_at": "zone-boundary point k = (0.5, 0.5, −0.5)", "conduction_bottom_at": "zone-boundary point k = (0, 0.5, 0.5)", "least_direct_gap_eV": 3.98, "least_direct_gap_at": "zone-boundary point k = (0.5, 0.5, 0)", "sizes_of_the_largest_moments_within_atomic_spheres_μB": {"Fe": 3.6}}, "ground_state": {"method": "r²SCAN+U+rVV10", "program": "dft", "energy_above_hull_meV_per_atom": 0, "band_gap_eV": 3.34, "magnetic_order": "antiferromagnetic"}, "run_times": {"this_property": ["HSE06 single point with band energies (18 atoms, 12 k-points, bands at 6 k-points, spin-polarised): 77 s on 16 vCPUs (Intel Xeon)."]}}